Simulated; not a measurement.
{"material": "amorphous GeO₂", "defect": "C in place of O", "method": "These results are calculated by density functional theory, in the hybrid HSE06 unless a key names another functional. The film is modelled by 6 periodic cells, with no surface, which were chosen from 11 for a low energy and a wide gap. First the learned potential PET-MAD-S 1.6 quenched them from the melt at about 60 K/ps, with springs to keep hot anions from pairing. r²SCAN then aged each by keeping whichever of over 100 local disturbances lowered it, and r²SCAN+rVV10 relaxed it to zero stress. Plain r²SCAN then relaxed its atoms once more. Each site is a random O atom of a cell. The film only relaxes about the defect, and isn't melted or annealed with it, so an impurity that was there during growth may be bonded otherwise. Our plane-wave PAW DFT code relaxed each charge at fixed volume and spin, first in r²SCAN (500 eV) from distorted starts and from the neighbouring charges' structures, and then in HSE06 (450 eV) from the best of those, at the k-point (¼, ¼, ¼), with Γ too for the band edges. Spin–orbit coupling and zero-point motion are left out. Charged cells have Kumagai and Oba's correction, and vertical levels that of Gake et al., both in our own code, with the film's dielectric constants from perturbation theory in r²SCAN, at Γ in one to three of its cells. A carrier that is trapped away from the defect gets a point charge of its own, even in a neutral cell. Where such a neutral has one pair and no spin, the defect's point charge is shifted by the dipole of the ions' moves. With a distant carrier the correction is rough, and can be off by more than the error stated below.", "known_error": "In our tests, mostly on vacancies, H and main-group guests in oxides and nitrides, a site's thermodynamic level in HSE06 moved by 0.05 eV in VASP at the same structures (root mean square), by 0.2 in a cell four times as large, and by 0.2 with 60% more starts, which moved a mean of six sites by 0.1. Most hardly moved, and a few by 1 eV or more. Those starts moved HSE06's vertical levels by 0.4 eV, and formation energies in both HSE06 and r²SCAN by 0.2, apart from two sites in Si₃N₄. Where we compared them, HSE06's gaps of such cells lay from about 1.5 eV under measured ones (SiO₂ and AlN) to about 1 over (Nb₂O₅), so whether a level near an edge is in a real film's gap isn't settled.", "check_against_measurements": "In HSE06, eleven vertical levels in amorphous oxides were 0.9 eV from measured absorption, photoemission and detrapping energies (root mean square), which misses our bar of 0.6, though an absorption also has the attraction that these leave out. The error in a change was 1.2 eV, against 2.1 for predicting none. HSE06's thermodynamic levels in two silicate glasses failed against redox potentials in melts: under 80% of pairs were in order, and changes were worse than predicting none. A melt compensates each charge and these cells don't, and the errors follow the defect's charge, by about 1 eV for each unit.", "definitions": "A level is the Fermi level at which two relaxed charges are equal in energy, whatever barrier lies between them. A vertical level keeps the atoms of its first charge, and has no attraction between electron and hole. Each method's edges are its own highest filled and lowest empty levels of the same cell with nothing added. They can be tail states, and they and the film's own traps can lie on the miscoordinated atoms that a fast quench leaves. U is the level at which a charge gains an electron less that at which it loses one. It is given only at sites where every carrier is on or beside the defect, so its mean needn't be the difference of the mean levels. A carrier counts as spread if under about half of it lies in a sphere of 15 atoms' volume. So small a cell can't hold a shallow, hydrogen-like state. A state with no unpaired electron is spin-restricted. Some vertical levels' final states were also tried with two unpaired electrons, of parallel or opposed spins, and the lowest that is on or beside the defect counts. Each method has its own state of each charge, which is the lowest that it found before any correction, except that one with a spread carrier has to be 0.7 eV lower to count, and one with a carrier trapped elsewhere 0.5 eV. Charges that weren't tried can be lower, as the film itself can trap further carriers. A bond is any contact within 0.45 Å of the covalent radii's sum that no third atom bridges at over 80°. But two cations, or two anions, that have two N or O neighbours in common count as bonded only if they share a filled orbital near the gap. Formation energies have the Fermi level at the method's own valence edge, and exchange atoms with graphite and O₂ molecules. They leave out what the glass itself gained, where undoing the defect shows a gain. An atom's spin or share is that in its Voronoi cell. Where a state lists contacts between the film's cations, two that have an N or O neighbour in common appear only if they share a filled orbital near the gap. A real bond can be missing from that list.", "charges_tried": ["+2", "+1", "0", "−1", "−2"], "site": "1 of 6", "place_angstrom": [6.58, 8.83, 4.34], "bonds_of_the_O_that_was_there_in_r2scan": "Ge at 1.72, Ge at 1.73 Å", "the_host_cells_atoms_by_number_of_bonds_in_r2scan": {"Ge": {"4": 36}, "O": {"2": 72}}, "structure_before_relaxing_made_from_the_r2scan_host": {"lattice_angstrom": [[11.444, -0.068, -0.373], [-0.068, 12.42, 0.459], [-0.373, 0.459, 12.699]], "positions_angstrom": {"Ge1": [3.76, 1.46, 8.54], "Ge2": [0.64, 10.19, 10.14], "Ge3": [9.76, 11.11, 5.65], "Ge4": [7.08, 12.01, 9.67], "Ge5": [5.91, 4.74, 8.58], "Ge6": [6.96, 0.12, 1.42], "Ge7": [3.32, 8.8, 7.38], "Ge8": [0.88, 7.41, 3.14], "Ge9": [10.49, 8.45, 7.55], "Ge10": [5.76, 1.45, 11.22], "Ge11": [6.03, 5.96, 5.7], "Ge12": [4.54, 4.21, 11.34], "Ge13": [0.27, 11.69, 3.42], "Ge14": [8.16, 3.76, 5.12], "Ge15": [1.44, 3.83, 12.11], "Ge16": [4.86, 7.42, 12.42], "Ge17": [2.68, 9.98, 2.54], "Ge18": [5.54, 9.24, 9.69], "Ge19": [11.09, 4.19, 6.23], "Ge20": [-0.17, 1.21, 6.78], "Ge21": [9.24, 10.26, 10.93], "Ge22": [9.39, 7.96, 2.38], "Ge23": [6.57, 2.08, 7.36], "Ge24": [7.41, 10.18, 3.67], "Ge25": [11.04, 1.77, 0.88], "Ge26": [1.26, 6.89, 6.11], "Ge27": [7.54, 7.35, 8.1], "Ge28": [8.21, 2.91, 2.11], "Ge29": [0.89, 6.27, 0.23], "Ge30": [9.81, 11.58, 0.73], "Ge31": [2.2, 9.34, 12.5], "Ge32": [4.9, 8.51, 4.62], "Ge33": [7.41, 5.89, 1.35], "Ge34": [0.74, 2.91, 9.08], "Ge35": [9.13, 7.42, 12.09], "Ge36": [1.94, 11.64, 7.79], "O37": [2.0, 11.35, 3.38], "O38": [0.73, 11.54, 9.04], "O39": [10.75, 7.72, 3.42], "O40": [8.85, 8.56, 10.79], "O41": [8.56, 11.0, 12.35], "O42": [9.99, 7.98, 0.74], "O43": [-0.13, 2.69, 5.87], "O44": [2.2, 10.05, 10.9], "O45": [10.34, 1.03, 12.32], "O46": [4.0, 8.82, 8.98], "O47": [7.2, 0.84, 10.44], "O48": [-0.19, 7.68, 6.62], "O49": [9.27, 7.39, 8.2], "O50": [3.12, 3.36, 11.92], "O51": [4.82, 2.18, 7.36], "O52": [8.93, 3.19, 3.67], "O53": [0.53, 3.16, 10.78], "O54": [8.59, 9.48, 2.59], "O55": [8.43, 6.52, 2.62], "O56": [9.79, 12.65, 6.44], "O57": [5.65, 8.4, 11.22], "O58": [6.99, 0.42, 7.7], "O59": [0.75, 5.27, 5.72], "O60": [0.22, 4.37, 8.26], "O61": [11.0, 10.74, 1.7], "O62": [6.97, 1.68, 2.2], "O63": [11.59, 8.7, 8.89], "O64": [5.23, 5.09, 7.0], "O65": [6.9, 4.88, 4.66], "O66": [10.4, 6.26, 11.86], "O67": [4.81, 5.71, 12.12], "O68": [1.22, 12.79, 6.71], "O69": [9.61, 2.77, 1.06], "O70": [6.83, 8.86, 8.59], "O71": [6.88, 6.09, 9.13], "O72": [2.57, 7.23, 7.22], "O73": [4.83, 6.77, 4.71], "O74": [4.55, 9.16, 6.2], "O75": [8.69, -0.15, 1.33], "O76": [0.0, 0.98, 2.76], "O77": [1.9, 7.39, 4.55], "O78": [4.05, 9.3, 3.34], "O79": [2.1, 10.03, 7.13], "O80": [0.99, 2.8, 0.84], "O81": [7.37, 2.39, 5.86], "O82": [7.71, 6.5, 12.42], "O83": [2.35, 2.47, 8.58], "O84": [0.73, 8.37, 12.38], "O85": [6.99, 3.35, 8.51], "O86": [9.37, 4.56, 6.12], "O87": [4.39, 1.25, 10.16], "O88": [9.79, 9.9, 6.9], "O89": [6.29, 11.24, 2.87], "O90": [8.56, 11.1, 9.56], "O91": [7.15, 7.08, 6.42], "O92": [11.1, 10.93, 4.53], "O93": [5.89, 3.14, 11.66], "O94": [1.48, 8.75, 2.23], "O95": [4.52, 4.48, 9.6], "O96": [3.01, 10.24, 0.84], "O97": [10.94, 10.61, 10.99], "O98": [3.29, 8.02, 12.79], "O99": [8.21, 11.12, 4.89], "O100": [0.92, 6.08, 1.99], "O101": [5.96, 0.07, 0.0], "O102": [3.44, 12.25, 8.41], "O103": [5.73, 10.94, 10.03], "O104": [7.15, 4.21, 1.62], "O105": [1.58, 5.57, 12.19], "O106": [-0.32, 1.65, 8.48], "O107": [6.05, 6.98, 1.27], "C108": [6.58, 8.83, 4.34]}}, "gap_in_hse06_ev": 5.41, "gap_in_r2scan_ev": 4.13, "levels": [{"charges": "+2/+1", "above_valence_edge_in_hse06_ev": 2.8, "below_conduction_edge_in_hse06_ev": 2.6, "above_valence_edge_in_r2scan_ev": 1.94}, {"charges": "+1/0", "above_valence_edge_in_hse06_ev": 3.19, "below_conduction_edge_in_hse06_ev": 2.22, "above_valence_edge_in_r2scan_ev": 2.2, "notes_on_hse06": ["Here a carrier lies mainly on the film's atoms beyond the defect's first neighbours at charge 0, in a trap that the film has anyway or that the defect made."]}, {"charges": "0/−1", "above_valence_edge_in_hse06_ev": 4.79, "below_conduction_edge_in_hse06_ev": 0.62, "above_valence_edge_in_r2scan_ev": 3.82, "notes_on_hse06": ["Here a carrier lies mainly on the film's atoms beyond the defect's first neighbours at charge 0, in a trap that the film has anyway or that the defect made."]}, {"charges": "−1/−2", "above_valence_edge_in_hse06_ev": 5.2, "below_conduction_edge_in_hse06_ev": 0.21, "above_valence_edge_in_r2scan_ev": 4.3}], "vertical_levels": [{"from_charge": "+2", "to_charge": "+1", "above_valence_edge_in_hse06_ev": 4.38, "below_conduction_edge_in_hse06_ev": 1.03}, {"from_charge": "+1", "to_charge": "+2", "above_valence_edge_in_hse06_ev": 0.52, "below_conduction_edge_in_hse06_ev": 4.89}, {"from_charge": "+1", "to_charge": "0", "above_valence_edge_in_hse06_ev": 5.34, "below_conduction_edge_in_hse06_ev": 0.06}, {"from_charge": "−1", "to_charge": "0", "above_valence_edge_in_hse06_ev": 3.36, "below_conduction_edge_in_hse06_ev": 2.05}, {"from_charge": "−2", "to_charge": "−1", "above_valence_edge_in_hse06_ev": 3.14, "below_conduction_edge_in_hse06_ev": 2.27}], "states_in_hse06": [{"charge": "+2", "unpaired_electrons": 0, "carriers": "on or beside the defect", "lowest_of_the_charges_tried_at_fermi_levels": "below 2.80 eV", "formation_energy_in_r2scan_ev": 1.85, "correction_included_in_hse06_ev": 1.03, "bonds_of_the_added_C": "O at 1.24, Ge at 1.98, Ge at 1.99 Å", "new_bonds_between_anions": ["O91–C108 at 1.24 Å"], "other_minima": [{"uncorrected_energy_over_this_in_hse06_ev": 0.58, "unpaired_electrons": 0}], "unpaired_electrons_tried_in_either_method": [0, 2], "starts": {"HSE06": 2, "r²SCAN": 15}, "largest_force_ev_per_angstrom": 0.034, "relaxed_positions_of_atoms_that_moved_over_0.15_angstrom": {"Ge3": [9.83, 11.32, 5.6], "Ge5": [6.49, 4.99, 8.8], "Ge7": [3.17, 8.83, 7.5], "Ge9": [10.6, 8.79, 7.45], "Ge15": [1.46, 3.84, 11.96], "Ge16": [4.8, 7.41, 12.55], "Ge18": [5.38, 9.22, 9.81], "Ge20": [-0.15, 1.38, 6.6], "Ge23": [6.66, 2.19, 7.49], "Ge26": [1.15, 7.09, 6.04], "Ge27": [8.04, 7.7, 9.12], "Ge32": [4.53, 8.36, 4.68], "Ge34": [0.74, 3.01, 8.97], "Ge35": [9.12, 7.26, 12.14], "Ge36": [1.94, 11.79, 7.84], "O38": [0.91, 11.74, 9.25], "O40": [8.83, 8.41, 10.69], "O43": [0.08, 2.87, 5.74], "O47": [7.11, 0.72, 10.58], "O48": [-0.21, 8.07, 6.43], "O49": [9.2, 7.81, 7.86], "O50": [3.13, 3.44, 11.61], "O51": [4.94, 2.45, 7.61], "O53": [0.47, 3.24, 10.66], "O56": [9.78, 12.98, 6.1], "O58": [7.01, 0.52, 7.82], "O59": [0.54, 5.54, 5.59], "O60": [0.29, 4.49, 8.14], "O64": [6.07, 5.9, 7.33], "O67": [4.78, 5.69, 12.31], "O70": [6.67, 8.66, 8.75], "O71": [7.66, 6.07, 9.57], "O72": [2.37, 7.3, 7.26], "O73": [4.6, 6.6, 4.91], "O74": [4.32, 9.12, 6.23], "O79": [2.03, 10.13, 7.32], "O80": [1.01, 2.78, 0.68], "O85": [7.3, 3.49, 8.5], "O88": [10.17, 10.41, 7.05], "O89": [6.33, 11.16, 2.99], "O90": [8.37, 10.94, 9.57], "O91": [7.14, 7.66, 5.16], "O92": [11.02, 10.99, 4.39], "O95": [4.98, 4.85, 9.67], "O98": [3.24, 8.01, 12.94], "O99": [8.22, 10.93, 5.09], "O101": [5.87, 0.07, 0.13], "O102": [3.48, 12.46, 8.23], "O106": [-0.32, 1.78, 8.3], "C108": [6.5, 8.57, 4.61]}}, {"charge": "+1", "unpaired_electrons": 1, "carriers": "on or beside the defect", "lowest_of_the_charges_tried_at_fermi_levels": "above 2.80 eV and below 3.19 eV", "formation_energy_in_r2scan_ev": 3.79, "correction_included_in_hse06_ev": 0.3, "bonds_of_the_added_C": "O at 1.35, Ge at 1.88, Ge at 1.94 Å", "new_bonds_between_anions": ["O89–C108 at 1.35 Å"], "atoms_with_most_spin": [{"atom": "C108", "spin": 0.72}, {"atom": "O89", "spin": 0.18, "from_the_added_atom_angstrom": 1.4, "bonds": "C at 1.35, Ge at 1.81 Å"}], "unpaired_electrons_tried_in_either_method": [1, 3], "starts": {"HSE06": 1, "r²SCAN": 16}, "largest_force_ev_per_angstrom": 0.018, "relaxed_positions_of_atoms_that_moved_over_0.15_angstrom": {"Ge2": [0.67, 10.17, 9.99], "Ge3": [9.94, 11.11, 5.74], "Ge5": [5.84, 4.94, 8.46], "Ge6": [6.61, -0.02, 1.51], "Ge7": [3.53, 8.9, 7.24], "Ge8": [1.03, 7.1, 3.13], "Ge11": [6.13, 6.22, 5.61], "Ge17": [2.36, 9.85, 2.54], "Ge19": [11.01, 4.2, 6.45], "Ge22": [9.46, 7.44, 2.6], "Ge24": [8.01, 10.2, 3.49], "Ge30": [9.6, 11.45, 0.9], "Ge31": [2.2, 9.23, 12.35], "Ge32": [4.98, 8.89, 4.42], "Ge33": [7.26, 5.75, 1.29], "Ge35": [9.08, 7.43, 12.24], "Ge36": [2.06, 11.69, 7.65], "O37": [1.85, 11.44, 3.04], "O38": [0.76, 11.39, 8.78], "O39": [10.85, 6.69, 3.28], "O40": [8.97, 8.54, 10.89], "O42": [9.67, 7.99, 0.97], "O43": [-0.26, 2.72, 6.04], "O45": [9.92, 1.01, 12.61], "O46": [4.13, 8.91, 8.87], "O47": [7.17, 0.77, 10.63], "O48": [-0.04, 7.82, 6.45], "O53": [0.58, 2.85, 10.91], "O54": [8.99, 8.8, 3.58], "O55": [8.24, 6.22, 2.65], "O56": [9.89, 12.59, 6.61], "O58": [7.02, 0.57, 7.84], "O59": [0.87, 5.2, 6.18], "O60": [-0.06, 4.24, 8.54], "O61": [10.61, 10.75, 2.09], "O62": [7.16, 1.43, 2.24], "O64": [5.18, 5.51, 6.93], "O66": [10.35, 6.25, 12.2], "O68": [1.33, 12.96, 6.7], "O70": [7.0, 8.95, 8.6], "O71": [6.87, 6.22, 9.05], "O72": [2.69, 7.37, 7.15], "O73": [5.36, 7.17, 4.36], "O74": [4.86, 9.15, 6.15], "O75": [8.13, -1.04, 1.48], "O76": [-0.13, 1.02, 2.88], "O77": [2.03, 6.96, 4.52], "O78": [3.46, 9.18, 3.67], "O79": [2.41, 10.19, 6.87], "O83": [2.36, 2.62, 8.62], "O85": [6.93, 3.57, 8.36], "O89": [5.57, 11.29, 3.01], "O91": [7.32, 7.27, 6.34], "O92": [11.38, 11.01, 4.74], "O94": [1.02, 8.74, 2.55], "O96": [2.92, 9.94, 0.89], "O98": [3.26, 7.88, 12.46], "O99": [8.58, 11.3, 4.68], "O100": [1.47, 6.02, 1.83], "O101": [5.75, 0.09, 0.04], "O104": [6.97, 4.06, 1.56], "O105": [1.42, 5.45, 11.95], "O106": [-0.19, 1.47, 8.59], "C108": [6.13, 10.16, 3.5]}}, {"charge": "0", "unpaired_electrons": 0, "carriers": "some trapped elsewhere in the film", "lowest_of_the_charges_tried_at_fermi_levels": "above 3.19 eV and below 4.79 eV", "formation_energy_in_r2scan_ev": 5.99, "correction_included_in_hse06_ev": 0.02, "bonds_of_the_added_C": "O at 1.21, Ge at 1.94, Ge at 1.97 Å", "new_bonds_between_anions": ["O91–C108 at 1.21 Å"], "shortest_new_or_shortened_unbridged_contacts_between_the_films_cations": ["Ge11–Ge27 at 2.47 Å"], "trapped_pairs": [{"what": "a pair of electrons", "mainly_on": [{"atom": "Ge11", "share": 0.13, "from_the_added_atom_angstrom": 3.2, "bonds": "O at 1.75, O at 1.77, O at 1.78, Ge at 2.47 Å"}, {"atom": "Ge27", "share": 0.12, "from_the_added_atom_angstrom": 3.8, "bonds": "O at 1.75, O at 1.76, O at 1.78, Ge at 2.47 Å"}, {"atom": "O65", "share": 0.11, "from_the_added_atom_angstrom": 3.8, "bonds": "Ge at 1.74, Ge at 1.75 Å"}]}], "other_minima": [{"uncorrected_energy_over_this_in_hse06_ev": 0.87, "unpaired_electrons": 0, "carriers": "on or beside the defect"}], "unpaired_electrons_tried_in_either_method": [0, 2], "starts": {"HSE06": 2, "r²SCAN": 18}, "largest_force_ev_per_angstrom": 0.028, "relaxed_positions_of_atoms_that_moved_over_0.15_angstrom": {"Ge2": [0.48, 10.19, 10.09], "Ge3": [9.86, 11.24, 5.57], "Ge9": [10.31, 8.53, 7.4], "Ge11": [6.14, 6.07, 6.0], "Ge18": [5.6, 9.12, 9.59], "Ge24": [7.54, 10.33, 3.61], "Ge27": [7.38, 7.15, 7.84], "Ge31": [2.21, 9.29, 12.35], "O37": [2.08, 11.34, 3.24], "O38": [0.58, 11.57, 9.05], "O43": [0.0, 2.77, 5.92], "O44": [2.08, 9.98, 10.75], "O48": [-0.12, 8.02, 6.51], "O49": [9.12, 7.32, 7.74], "O57": [5.78, 8.28, 11.11], "O59": [0.53, 5.42, 5.77], "O63": [11.21, 8.77, 8.88], "O64": [5.3, 4.92, 7.06], "O65": [7.03, 5.1, 4.85], "O70": [6.77, 8.71, 8.38], "O71": [6.98, 5.97, 9.12], "O73": [4.83, 6.78, 5.04], "O74": [4.3, 9.3, 6.18], "O79": [1.99, 10.01, 7.36], "O85": [6.91, 3.17, 8.62], "O86": [9.33, 4.41, 6.31], "O88": [9.6, 9.97, 6.73], "O91": [7.47, 7.99, 4.96], "O92": [11.26, 11.0, 4.55], "O96": [3.06, 10.13, 0.75], "O98": [3.34, 7.99, 12.53], "O99": [8.42, 11.42, 4.63], "O102": [3.36, 12.2, 8.6], "O103": [5.76, 10.83, 9.91], "C108": [6.72, 8.84, 4.55]}}, {"charge": "−1", "unpaired_electrons": 1, "carriers": "on or beside the defect", "lowest_of_the_charges_tried_at_fermi_levels": "above 4.79 eV and below 5.20 eV", "formation_energy_in_r2scan_ev": 9.8, "correction_included_in_hse06_ev": 0.25, "bonds_of_the_added_C": "O at 1.31, Ge at 1.86, Ge at 1.88 Å", "new_bonds_between_anions": ["O91–C108 at 1.31 Å"], "shortest_new_or_shortened_unbridged_contacts_between_the_films_cations": ["Ge11–Ge27 at 2.46 Å"], "atoms_with_most_spin": [{"atom": "C108", "spin": 0.57}, {"atom": "O91", "spin": 0.28, "from_the_added_atom_angstrom": 1.3, "bonds": "C at 1.31, Ge at 2.07 Å"}], "other_minima": [{"uncorrected_energy_over_this_in_hse06_ev": 1.06, "unpaired_electrons": 1}], "unpaired_electrons_tried_in_either_method": [1], "starts": {"HSE06": 2, "r²SCAN": 19}, "largest_force_ev_per_angstrom": 0.028, "relaxed_positions_of_atoms_that_moved_over_0.15_angstrom": {"Ge3": [9.83, 11.26, 5.53], "Ge7": [3.18, 8.82, 7.45], "Ge9": [10.33, 8.61, 7.41], "Ge11": [6.28, 6.27, 5.89], "Ge18": [5.62, 9.14, 9.58], "Ge26": [1.15, 7.03, 6.09], "Ge27": [7.44, 7.19, 7.85], "Ge32": [4.78, 8.59, 4.74], "Ge36": [1.88, 11.71, 7.96], "O37": [2.07, 11.37, 3.23], "O38": [0.64, 11.72, 9.18], "O43": [0.04, 2.82, 5.89], "O44": [2.11, 9.98, 10.77], "O46": [4.08, 8.67, 8.92], "O48": [-0.12, 8.13, 6.48], "O49": [9.19, 7.38, 7.82], "O56": [9.86, 12.8, 6.34], "O59": [0.45, 5.49, 5.76], "O63": [11.21, 8.87, 8.89], "O64": [5.49, 5.01, 6.98], "O65": [7.04, 5.12, 4.77], "O70": [6.86, 8.76, 8.44], "O72": [2.41, 7.26, 7.27], "O73": [4.76, 6.88, 5.2], "O74": [4.02, 9.44, 6.08], "O78": [4.02, 9.16, 3.27], "O79": [1.91, 10.02, 7.59], "O81": [7.22, 2.44, 5.83], "O86": [9.3, 4.39, 6.3], "O88": [9.62, 10.07, 6.77], "O91": [7.36, 7.78, 4.98], "O92": [11.28, 11.03, 4.56], "O98": [3.33, 8.0, 12.57], "O99": [8.44, 11.39, 4.54], "O103": [5.75, 10.86, 9.9], "C108": [6.65, 8.83, 4.67]}}, {"charge": "−2", "unpaired_electrons": 0, "lowest_of_the_charges_tried_at_fermi_levels": "above 5.20 eV", "formation_energy_in_r2scan_ev": 14.1, "correction_included_in_hse06_ev": 0.99, "bonds_of_the_added_C": "Ge at 1.85, Ge at 1.86, Ge at 1.88 Å", "unpaired_electrons_tried_in_either_method": [0], "starts": {"HSE06": 1, "r²SCAN": 9}, "largest_force_ev_per_angstrom": 0.012, "relaxed_positions_of_atoms_that_moved_over_0.15_angstrom": {"Ge1": [3.73, 1.65, 8.53], "Ge2": [0.72, 10.01, 9.96], "Ge5": [5.79, 4.75, 8.2], "Ge6": [7.03, 0.53, 1.32], "Ge7": [3.8, 8.97, 6.76], "Ge8": [0.29, 7.17, 3.27], "Ge10": [5.71, 1.79, 11.22], "Ge11": [6.07, 5.97, 5.43], "Ge12": [4.4, 4.4, 10.86], "Ge13": [0.34, 11.44, 3.55], "Ge15": [1.49, 3.71, 12.24], "Ge16": [4.69, 7.31, 12.07], "Ge17": [2.61, 9.66, 2.67], "Ge18": [5.58, 9.26, 9.52], "Ge19": [11.02, 4.18, 6.78], "Ge20": [0.04, 1.17, 6.84], "Ge21": [9.41, 10.55, 10.94], "Ge22": [8.59, 7.82, 2.6], "Ge23": [6.55, 2.04, 7.14], "Ge24": [7.68, 10.69, 3.49], "Ge25": [11.49, 1.6, 1.18], "Ge27": [7.54, 7.31, 7.91], "Ge28": [8.7, 2.97, 2.11], "Ge29": [0.49, 6.17, 0.27], "Ge30": [9.76, 11.66, 1.04], "Ge31": [2.08, 9.15, 12.5], "Ge32": [5.54, 8.49, 4.0], "Ge33": [7.3, 5.56, 0.93], "Ge34": [0.7, 2.57, 9.34], "Ge35": [8.83, 7.77, 12.15], "Ge36": [2.24, 11.63, 7.57], "O37": [2.06, 11.02, 3.6], "O38": [0.98, 10.88, 8.49], "O39": [10.16, 7.63, 3.43], "O40": [8.93, 8.87, 10.81], "O41": [8.84, 11.06, 12.45], "O42": [9.31, 8.13, 0.98], "O43": [0.05, 2.82, 6.27], "O44": [2.19, 9.74, 10.85], "O45": [10.58, 0.97, 12.66], "O46": [4.21, 8.91, 8.47], "O47": [7.01, 1.0, 10.39], "O48": [0.02, 8.13, 6.55], "O49": [9.27, 7.26, 7.94], "O50": [3.19, 3.67, 11.86], "O51": [4.78, 2.13, 7.2], "O52": [9.22, 3.5, 3.69], "O53": [0.72, 2.67, 11.06], "O54": [9.1, 11.31, 2.69], "O55": [8.0, 6.17, 2.39], "O56": [9.98, 12.73, 6.41], "O57": [5.4, 8.62, 11.13], "O59": [0.79, 5.5, 7.16], "O60": [-0.36, 3.87, 8.86], "O61": [11.24, 10.71, 1.68], "O62": [7.48, 1.79, 2.47], "O63": [11.41, 8.49, 8.99], "O64": [5.09, 5.23, 6.67], "O65": [6.97, 4.71, 4.67], "O66": [9.97, 6.46, 11.93], "O67": [4.3, 6.12, 10.88], "O68": [1.43, 12.87, 6.65], "O69": [10.26, 2.82, 1.37], "O70": [6.99, 8.8, 8.6], "O71": [6.73, 6.07, 8.86], "O72": [2.79, 7.55, 6.53], "O73": [5.18, 6.76, 4.19], "O74": [5.16, 9.03, 5.69], "O75": [8.42, 0.41, 0.31], "O76": [0.32, 0.8, 3.05], "O77": [1.03, 6.32, 4.6], "O78": [4.2, 9.16, 3.08], "O79": [2.95, 10.47, 6.5], "O80": [1.51, 2.54, 1.08], "O81": [7.5, 2.25, 5.7], "O82": [7.35, 6.85, 12.13], "O83": [2.29, 2.64, 8.58], "O84": [0.58, 8.26, 12.56], "O85": [6.96, 3.45, 8.11], "O86": [9.38, 4.52, 6.27], "O87": [4.31, 1.53, 10.17], "O88": [9.7, 9.97, 7.07], "O89": [6.37, 11.7, 2.84], "O90": [8.61, 11.42, 9.67], "O91": [7.17, 7.07, 6.22], "O92": [11.1, 10.78, 4.7], "O93": [5.88, 3.56, 11.28], "O94": [1.44, 8.39, 2.88], "O95": [4.39, 4.23, 9.11], "O96": [2.62, 9.98, 0.94], "O97": [11.11, 10.78, 10.69], "O99": [8.12, 11.17, 5.14], "O100": [0.36, 5.97, 1.99], "O101": [5.74, 0.83, 0.14], "O102": [3.35, 12.38, 8.66], "O103": [5.77, 10.96, 9.88], "O104": [7.79, 3.92, 0.94], "O105": [1.08, 5.41, 12.19], "O106": [0.02, 1.14, 8.61], "O107": [5.6, 5.93, 0.77], "C108": [7.25, 8.9, 3.32]}}]}